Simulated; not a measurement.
{"material": "amorphous SiO₂/largely crystalline HfO₂ with an oxide layer of 50% Ge and 50% In", "family": "dipole layers between amorphous silica and largely crystalline hafnia", "design": {"dopant": "In", "codopant": "Ge", "share": 50}, "added_cations_1e14_per_cm2": {"Ge": 3.63, "In": 3.63}, "method": "Learned potentials made this structure. NEP89 quenched the two films, and PET-MAD relaxed them, and then, with every mass set to 25 u, melted the middle of the stack at 5000 K, held it at 3200 K for 4.5 ps, cooled it to 1400 K in 9 ps and then to 100 K, and relaxed it. r²SCAN at 500 eV (PAW, Γ point, dipole correction) then relaxed it for up to 12 steps, towards 0.12 eV/Å. Atoms tagged 0 stayed where the potentials put them, and those tagged 2 moved as one body. The undoped stacks' and crystalline oxides' values were calculated beforehand in the DFT code, with the same PAW files. A threshold shift is the vacuum step of a blank, which is the same stack with a layer of HfO₂, less this stack's.", "check_against_measurements": "This method missed its check: for six elements, differences between mean shifts were 0.32 V off, where 0.25 was allowed and predicting no change gives 0.44. That supports a large change's direction, and not its size. The other quantities are unchecked. No measured shift was compared for Ge. No measured shift was compared for In.", "limits": "There is no silicon channel, gate metal or fixed charge, and the layer was put at the interface by hand. The potentials have no explicit long-range electrostatics. PET-MAD's energies favour large dipoles more than r²SCAN's do, so it probably exaggerates differences between layers. The slab's free faces can set its gap. The melt's height is fixed by an assumed volume for each oxide, which the added thickness mostly repeats.", "note": "This is one small glass. Its step scatters from glass to glass by 0.6 to 1.2 V, depending on the layer, so only the mean of many is a prediction. A state's shares are as the DFT code divides it among the atoms, and another division would give other shares.", "zero_of_the_shifts": "The blank only adds HfO₂ to HfO₂, which should shift nothing, yet its vacuum step lies 0.26 ± 0.05 V from that of the stack with no layer, for an unknown cause. So the zero of these shifts is unsure by about that much, and those from the blank were mostly more negative than the measured ones. This layer's mean shift is negative from the blank and positive from the stack with no layer, so the calculation doesn't show which way it moves a threshold.", "threshold_shift_of_all_cells_V": {"mean": -0.031, "standard_error": 0.067, "cells": 126, "mean_from_the_stack_with_no_layer": 0.234}, "r2SCAN": {"vacuum_step_hafnia_less_silica_eV": -0.766, "slab_gap_eV": 3.251, "highest_filled_state_shares": {"O": 0.93, "Si": 0.0, "Hf": 0.07, "Ge": 0.0, "In": 0.0}, "lowest_empty_state_shares": {"O": 0.57, "Si": 0.01, "Hf": 0.1, "Ge": 0.04, "In": 0.28}, "threshold_shift_V": 0.312, "largest_force_left_eV_per_angstrom": 0.088, "dopants": {"Ge": {"effective_coordination_number": 4.39, "oxygen_bond_angstrom": 1.791, "share_of_its_oxygens_on_Si": 0.11, "share_of_its_oxygens_on_Hf": 0.89}, "In": {"effective_coordination_number": 5.12, "oxygen_bond_angstrom": 2.144, "share_of_its_oxygens_on_Si": 0.17, "share_of_its_oxygens_on_Hf": 0.89}}, "Si_O_Si_bridges": 41, "oxygens_on_one_Si": 14, "O_O_bonds": 0}, "structure_from_the_learned_potentials": {"cell_angstrom": [10.5, 10.5, 29.0], "elements": "O O Si Si Si O O O Si O O Si O O Si O Si O Si Si O O O O O Si O Si O O O O Si O Si Si O O Si O O O O Si O O O O O O Si O O Si O O O O O O Si O Si O Si Si O O O Si Si O O O O O O O Hf O O Hf O Hf O Hf Hf O Hf O Hf Hf O O Hf O O O Hf O O O O O O Hf O O Hf O O Hf O O Hf O Hf O Hf O Hf Hf Hf O Hf O Hf O O O Hf O O O O O O O O O Hf O O Hf Ge In Ge O In O In O O Ge In O O O O O O Ge O O O O", "tags": "1110001110011001101110100001111000000010001001111010111100111110101110002211112111212211122112112221222112211121111121111221221112121211221111121111111111111111111111", "positions_angstrom": [[2.801, 9.086, 9.293], [9.403, 0.743, 10.628], [0.74, 3.42, 13.285], [5.177, 0.056, 6.823], [10.236, 8.836, 7.208], [8.065, 0.122, 8.522], [4.48, 2.434, 12.257], [1.361, 0.478, 10.577], [7.123, 1.346, 13.451], [1.141, 4.42, 7.602], [4.697, 5.555, 5.642], [3.683, 2.841, 13.618], [8.408, 2.515, 17.883], [2.021, 5.082, 5.237], [1.091, 3.98, 6.036], [1.714, 6.615, 9.538], [2.99, 7.6, 9.996], [6.965, 6.523, 6.785], [9.064, 10.023, 9.637], [4.688, 5.07, 9.381], [8.179, 1.55, 14.657], [5.476, 10.496, 8.386], [7.915, 6.798, 9.186], [4.266, 1.364, 6.424], [8.49, 2.088, 6.793], [3.159, 6.142, 5.768], [2.283, 10.496, 5.452], [5.234, 0.577, 9.843], [0.173, 2.508, 12.053], [2.337, 3.522, 13.063], [4.364, 6.691, 9.692], [9.384, 10.019, 6.413], [2.674, 8.983, 5.966], [4.204, 9.258, 6.543], [2.622, 1.268, 6.436], [8.585, 3.684, 6.449], [8.774, 4.814, 7.63], [2.877, 6.382, 7.355], [2.442, 0.208, 9.425], [6.706, 0.15, 6.216], [2.934, 7.616, 5.084], [1.292, 8.655, 6.797], [2.701, 9.366, 14.188], [8.154, 0.487, 6.944], [1.854, 2.555, 5.857], [8.484, 8.892, 10.609], [3.181, 4.483, 9.147], [7.217, 10.361, 12.736], [5.464, 4.37, 10.665], [9.471, 7.399, 7.016], [5.761, 2.915, 11.384], [7.084, 4.106, 5.858], [6.597, 7.732, 11.633], [7.854, 8.648, 15.551], [6.093, 1.897, 10.163], [5.478, 9.881, 10.88], [10.009, 3.853, 5.603], [5.543, 4.683, 8.006], [2.941, 7.923, 11.588], [0.42, 2.708, 14.689], [7.93, 7.377, 10.71], [0.249, 4.962, 13.405], [0.187, 0.945, 11.601], [2.164, 1.002, 7.996], [6.198, 9.226, 12.144], [2.068, 5.464, 8.418], [4.524, 3.904, 14.466], [3.708, 1.014, 9.984], [7.017, 2.63, 12.426], [8.352, 6.4, 7.648], [6.032, 5.204, 6.532], [10.206, 9.215, 8.789], [9.489, 3.277, 22.272], [1.984, 10.138, 21.653], [6.402, 3.494, 16.395], [9.856, 10.428, 18.528], [5.041, 9.024, 13.345], [7.8, 8.001, 17.103], [3.426, 8.538, 22.101], [7.189, 8.939, 19.707], [7.645, 4.567, 20.128], [9.514, 4.126, 18.681], [10.068, 8.621, 23.916], [5.821, 3.55, 20.649], [2.014, 1.543, 23.578], [3.195, 1.501, 21.915], [0.597, 9.519, 14.573], [5.02, 5.567, 20.821], [1.546, 2.163, 16.154], [4.243, 3.32, 22.067], [8.801, 1.358, 22.067], [0.98, 0.243, 19.802], [5.659, 7.18, 18.647], [6.925, 4.694, 22.812], [6.004, 10.192, 20.924], [0.46, 5.655, 18.228], [9.88, 6.971, 22.03], [7.327, 7.684, 23.843], [6.051, 6.558, 22.891], [4.856, 10.072, 19.165], [9.994, 10.112, 21.776], [1.619, 3.493, 21.778], [2.095, 8.589, 23.731], [7.444, 1.399, 20.411], [5.824, 5.946, 16.129], [0.74, 6.864, 23.491], [1.838, 6.753, 21.792], [1.136, 0.288, 15.961], [0.681, 6.663, 20.015], [8.165, 5.362, 17.742], [2.007, 4.968, 23.801], [4.433, 10.395, 15.135], [10.128, 4.953, 20.444], [5.77, 1.27, 14.394], [7.0, 1.584, 16.292], [2.358, 0.221, 18.258], [8.834, 5.181, 22.032], [3.612, 5.891, 17.782], [4.055, 1.476, 18.707], [1.172, 7.985, 16.459], [6.055, 9.174, 17.817], [3.138, 5.114, 22.092], [0.626, 3.326, 23.472], [3.372, 6.635, 14.124], [8.497, 8.481, 22.438], [10.01, 1.361, 23.759], [4.443, 4.487, 16.32], [2.593, 5.352, 20.013], [9.905, 1.704, 20.189], [7.494, 10.274, 22.435], [7.49, 6.752, 19.37], [10.03, 5.152, 23.812], [6.572, 9.666, 15.682], [5.511, 8.329, 21.654], [7.569, 6.851, 21.413], [7.362, 0.302, 17.87], [4.056, 6.704, 23.153], [4.422, 10.462, 22.339], [5.057, 0.935, 16.862], [3.369, 7.879, 19.976], [9.175, 6.282, 13.547], [2.444, 1.718, 20.073], [8.448, 5.009, 14.932], [0.802, 10.211, 23.365], [8.578, 1.104, 18.968], [2.645, 8.692, 17.835], [4.177, 6.398, 19.406], [1.029, 8.624, 19.275], [1.566, 6.242, 15.047], [9.355, 7.381, 19.315], [9.926, 8.54, 17.622], [9.303, 9.397, 15.651], [0.215, 7.514, 14.036], [3.476, 8.077, 13.229], [2.109, 4.373, 18.214], [4.291, 8.936, 16.633], [7.862, 7.649, 14.319], [5.024, 1.585, 20.579], [0.201, 10.484, 12.906], [5.009, 3.48, 18.912], [2.273, 4.576, 15.969], [7.304, 5.062, 16.203], [0.532, 2.994, 17.796], [3.207, 1.6, 14.649], [3.26, 2.796, 17.278], [8.763, 6.374, 11.638]]}, "structure_after_r2SCAN": {"cell_angstrom": [10.5, 10.5, 29.0], "elements": "O O Si Si Si O O O Si O O Si O O Si O Si O Si Si O O O O O Si O Si O O O O Si O Si Si O O Si O O O O Si O O O O O O Si O O Si O O O O O O Si O Si O Si Si O O O Si Si O O O O O O O Hf O O Hf O Hf O Hf Hf O Hf O Hf Hf O O Hf O O O Hf O O O O O O Hf O O Hf O O Hf O O Hf O Hf O Hf O Hf Hf Hf O Hf O Hf O O O Hf O O O O O O O O O Hf O O Hf Ge In Ge O In O In O O Ge In O O O O O O Ge O O O O", "tags": "1110001110011001101110100001111000000010001001111010111100111110101110002211112111212211122112112221222112211121111121111221221112121211221111121111111111111111111111", "positions_angstrom": [[2.838, 9.085, 9.275], [9.425, 0.785, 10.58], [0.873, 3.476, 13.112], [5.177, 0.056, 6.823], [10.236, 8.836, 7.208], [8.065, 0.122, 8.522], [4.613, 2.36, 12.112], [1.384, 0.466, 10.529], [7.264, 1.378, 13.311], [1.141, 4.42, 7.602], [4.697, 5.555, 5.642], [3.8, 2.843, 13.428], [8.6, 2.574, 17.682], [2.021, 5.082, 5.237], [1.091, 3.98, 6.036], [1.727, 6.624, 9.534], [3.015, 7.6, 9.977], [6.965, 6.523, 6.785], [9.08, 10.042, 9.626], [4.697, 5.087, 9.369], [8.328, 1.622, 14.499], [5.476, 10.496, 8.386], [7.899, 6.831, 9.152], [4.266, 1.364, 6.424], [8.49, 2.088, 6.793], [3.159, 6.142, 5.768], [2.283, 10.496, 5.452], [5.266, 0.623, 9.818], [0.238, 2.582, 11.902], [2.463, 3.506, 12.836], [4.386, 6.705, 9.652], [9.384, 10.019, 6.413], [2.674, 8.983, 5.966], [4.204, 9.258, 6.543], [2.622, 1.268, 6.436], [8.585, 3.684, 6.449], [8.774, 4.814, 7.63], [2.877, 6.382, 7.355], [2.481, 0.203, 9.405], [6.706, 0.15, 6.216], [2.934, 7.616, 5.084], [1.292, 8.655, 6.797], [2.836, 9.4, 14.063], [8.154, 0.487, 6.944], [1.854, 2.555, 5.857], [8.515, 8.914, 10.609], [3.19, 4.493, 9.152], [7.362, 10.37, 12.652], [5.518, 4.414, 10.636], [9.471, 7.399, 7.016], [5.869, 2.939, 11.269], [7.084, 4.106, 5.858], [6.626, 7.738, 11.563], [8.019, 8.697, 15.384], [6.142, 1.954, 10.012], [5.56, 9.957, 10.869], [10.009, 3.853, 5.603], [5.543, 4.683, 8.006], [3.003, 7.909, 11.572], [0.568, 2.779, 14.524], [7.964, 7.395, 10.665], [0.425, 5.027, 13.226], [0.227, 1.005, 11.52], [2.164, 1.002, 7.996], [6.314, 9.253, 12.081], [2.068, 5.464, 8.418], [4.674, 3.937, 14.203], [3.733, 1.021, 9.973], [7.146, 2.647, 12.27], [8.352, 6.4, 7.648], [6.032, 5.204, 6.532], [10.206, 9.215, 8.789], [9.728, 3.297, 22.062], [2.222, 10.158, 21.443], [6.532, 3.559, 16.209], [10.051, 10.477, 18.327], [5.177, 9.034, 13.289], [7.969, 8.031, 16.924], [3.664, 8.558, 21.892], [7.405, 8.964, 19.506], [7.891, 4.601, 19.915], [9.709, 4.192, 18.479], [10.306, 8.642, 23.706], [6.07, 3.545, 20.459], [2.252, 1.563, 23.368], [3.433, 1.522, 21.705], [0.743, 9.573, 14.442], [5.27, 5.599, 20.615], [1.712, 2.225, 15.973], [4.482, 3.34, 21.858], [9.039, 1.379, 21.857], [1.194, 0.269, 19.606], [5.856, 7.21, 18.441], [7.163, 4.714, 22.602], [6.235, 10.22, 20.728], [0.689, 5.695, 18.016], [10.118, 6.992, 21.821], [7.565, 7.705, 23.633], [6.29, 6.578, 22.681], [5.057, 10.098, 18.989], [10.233, 10.133, 21.566], [1.857, 3.514, 21.568], [2.333, 8.61, 23.522], [7.655, 1.489, 20.223], [6.005, 6.016, 15.837], [0.979, 6.884, 23.282], [2.076, 6.773, 21.583], [1.266, 0.363, 15.797], [0.898, 6.686, 19.816], [8.343, 5.408, 17.524], [2.245, 4.989, 23.591], [4.582, 10.436, 14.994], [10.372, 4.977, 20.239], [5.918, 1.306, 14.251], [7.166, 1.648, 16.14], [2.57, 0.233, 18.051], [9.072, 5.201, 21.823], [3.801, 5.948, 17.564], [4.255, 1.51, 18.516], [1.326, 8.041, 16.306], [6.239, 9.218, 17.633], [3.376, 5.134, 21.882], [0.864, 3.346, 23.262], [3.521, 6.661, 14.127], [8.735, 8.501, 22.228], [10.248, 1.381, 23.55], [4.582, 4.606, 16.021], [2.837, 5.367, 19.805], [10.121, 1.727, 19.994], [7.732, 10.295, 22.226], [7.677, 6.787, 19.178], [10.269, 5.172, 23.603], [6.748, 9.718, 15.523], [5.749, 8.349, 21.444], [7.807, 6.879, 21.213], [7.542, 0.363, 17.714], [4.294, 6.725, 22.943], [4.66, 10.482, 22.13], [5.252, 0.961, 16.701], [3.581, 7.895, 19.763], [9.342, 6.322, 13.404], [2.65, 1.747, 19.869], [8.634, 5.032, 14.764], [1.04, 10.231, 23.156], [8.786, 1.166, 18.771], [2.839, 8.686, 17.672], [4.393, 6.408, 19.2], [1.213, 8.667, 19.123], [1.656, 6.284, 14.966], [9.551, 7.374, 19.118], [10.085, 8.586, 17.466], [9.458, 9.453, 15.495], [0.364, 7.563, 13.892], [3.623, 8.073, 13.181], [2.337, 4.379, 18.036], [4.469, 8.973, 16.457], [8.03, 7.702, 14.148], [5.239, 1.599, 20.378], [0.256, 10.575, 12.836], [5.208, 3.509, 18.752], [2.43, 4.594, 15.77], [7.461, 5.105, 16.008], [0.726, 3.032, 17.627], [3.347, 1.636, 14.49], [3.476, 2.838, 17.069], [8.833, 6.373, 11.527]]}, "run_times": ["melt and quench of 2 cells with the learned potential PET-MAD, 64 runs (166 atoms): 2,093 to 8,731 s each on 4 vCPUs (AMD EPYC, Intel Xeon).", "r²SCAN relaxation, 128 runs (166 atoms): 123 to 1,197 s each on 16 vCPUs (AMD EPYC, Intel Xeon).", "HSE06 single point, 4 runs (166 atoms): 577 to 977 s each on 16 vCPUs (AMD EPYC, Intel Xeon)."]}